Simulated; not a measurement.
{"formula": "Mg2Si2AsP3", "space_group": "C2", "property": "spin–orbit splittings at the band edges", "method": {"name": "r²SCAN with spin–orbit coupling", "program": "dft", "known_error": "In our tests on 11 semiconductors with no atom heavier than tellurium, r²SCAN's split-off energies were typically 5% under the measured ones (in Carrier and Wei, arXiv:cond-mat/0403409), while its gaps are usually too narrow, and its spin splittings have had only one test against measurement (Sakano et al., arXiv:1205.3005)."}, "notes": ["The bands, and so the gap, were made self-consistent with spin–orbit coupling, with no atom moved.", "The remaining notes are on the crystal's structure and ground state.", "The gap in r²SCAN is typically 20 to 30% too narrow, by our tests."], "values": {"r²SCAN_gap_without_the_coupling_eV": 1.57, "r²SCAN_gap_with_the_coupling_eV": 1.56, "valence_top_at": "Γ", "conduction_bottom_at": "Γ", "valence_spin_splitting_meV": 1, "valence_spin_splitting_coefficient_α_eV_Å": 0.11, "conduction_spin_splitting_meV": 0, "conduction_spin_splitting_coefficient_α_eV_Å": "under 0.05"}, "structure": {"cell": {"a": 11.772, "b": 5.751, "c": 5.789, "beta": 118.86}, "sites": [["Mg", "4c", 0.129, 0, 0.8723], ["Si", "4c", 0.127, 0.512, 0.3821], ["As", "2a", 0, 0.2939, 0], ["P", "2b", 0, 0.7171, 0.5], ["P", "4c", 0.2502, 0.2594, 0.7063]], "relaxed_in": "r²SCAN", "starting_structure": "a calculated one from the Open Quantum Materials Database"}, "ground_state": {"method": "r²SCAN", "program": "dft", "energy_above_hull_meV_per_atom": 3, "magnetic_order": "none"}, "notes_on_the_results": {"notes": ["Without the coupling, the valence edge at Γ has three levels within 295 meV. With it, the second pair of levels there lies 261 meV lower than the first, and the third 350 meV lower. The closest fit to one threefold level has a split-off energy of 119 meV. That doesn't count as a value, since unrelated levels can fit an energy so far under their spread by chance.", "Without the coupling, the conduction edge isn't a threefold level that lies clear of the other bands, so it gets no split-off energy.", "Spins at the valence edge: the band's two branches lie 1.1 meV apart. The edge lies 0.006 Å⁻¹ from Γ, where time reversal makes them meet, and under 1 meV higher than the band there. Near Γ they part by 2αk, with a linear coefficient α of 0.11 eV Å roughly along [1 0 3], 0.06 along [0 1 0], and next to nothing at right angles to both. The spins turn the opposite way to k as k goes round the point, in Dresselhaus's pattern. Their component along any one axis makes up at most 72% of their squared length, with each direction of k weighted by its splitting squared.", "Spins at the conduction edge: the band's two branches lie within 1 meV of each other. Near Γ they have no splitting that is linear in k, or one with a coefficient under 0.05 eV Å."]}, "run_times": {"this_property": ["r²SCAN+SOC single point with band energies (8 atoms, 60 k-points, with a search for the band edges): 62 s on 16 vCPUs (AMD EPYC)."]}}